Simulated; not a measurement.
{"title": "Co-reactant's ligand exchange, on α-cristobalite SiO₂(101) with 4.9 single silanols per nm²: first SiH₃(NiPr₂) binds at O–H and loses NiPr₂ as HNiPr₂; and in this step MeNH₂ replaces the grafted group's H with NHMe, releasing H₂", "sort": "co-reactant's ligand exchange", "process": "Steps of this sort occur in a co-reactant's half-cycle of atomic layer deposition. These molecules and this surface are one of many combinations that were calculated for comparison, and need not be a working process.", "equation": "O–SiH₃* + MeNH₂ → O–SiH₂(NHMe)* + H₂", "notation": "A star marks what is bound to the surface. The atoms before a grafted atom count the surface's hydrogens that its ligands have taken, and it may be bonded to more. NiPr₂ is diisopropylamido.", "surface": "α-cristobalite SiO₂(101) with 4.9 single silanols per nm², carrying the product of O–H* + SiH₃(NiPr₂) → O–SiH₃* + HNiPr₂. Its Si atom is bonded to one O of the face's own", "molecules": ["SiH₃(NiPr₂), (diisopropylamino)silane (DIPAS)", "MeNH₂, methylamine", "H₂, hydrogen"], "series": [{"series": "on α-cristobalite SiO₂(101) with 4.9 single silanols per nm²: first SiH₃(NiPr₂) binds at O–H and loses NiPr₂ as HNiPr₂; and in this step HY replaces the grafted group's H with Y, releasing H₂", "what_changes": "the molecule HY", "here": "MeNH₂"}], "method": {"slab": "The slab was cut from the bulk crystal, with two sheets of tetrahedra. Its lowest layers are held at the bulk's places, and their cut bonds are capped with H. Its top was annealed with the learned potential PET-MAD-S 1.6, and r²SCAN+rVV10 then chose among several forms. The cell has r²SCAN+rVV10's own lattice constants. For this record DFT relaxed all but the 40 held atoms of the slab's 115 (Si₃₃H₁₈O₆₄), in a periodic cell of 12.86 by 12.86 Å at 99° (1.63 nm²) that is 27.5 Å high. Any DFT that went into making the slab beforehand, as for its lattice constants, was done in our DFT code, another plane-wave PAW code.", "dft": "Plane-wave PAW DFT in VASP 6.6.1, with a cutoff of 500 eV, the Γ point alone, Gaussian smearing of 0.01 eV and a dipole correction. Each gas is one molecule in a box, at the same cutoff. The PAW datasets are VASP's C_GW_new, H_GW, N_GW_new, O_GW_new and Si, whose projectors are applied in real space on slabs. Structures were converged on r²SCAN+rVV10's own forces, to 0.03 eV/Å unless a doubt says otherwise, by our optimiser, in which a learned potential only chooses the next point. Each energy is then a single point from a fresh start, with its total moment held at a whole number. Where a closed shell on a slab had orbitals that polarise easily, or a narrow gap, a start with opposed moments was tried too, and a triplet if that won, if the gap was narrow or, in r²SCAN+rVV10, if one atom had filled and empty levels close together. A molecule with a small gap was tried at other total moments. Other methods began from r²SCAN+rVV10's moments, and on a slab kept an open shell's total. The lowest state is given, and that search can miss a lower one. The values in HSE06-D3(BJ), rev-vdW-DF2 and RPBE are such single points on r²SCAN+rVV10's structures, and not those methods' own minima or saddles. RPBE has no dispersion term, so can put a state that dispersion binds, as it does a large adsorbed molecule, far too high. Short launches in RPBE start each run, seed its spins, and print the charges of r²SCAN+rVV10's orbitals, which they then hold still. Their energies and forces, of which VASP can warn, aren't used.", "search": "Paths were searched with the potential PET-MAD (PET-MAD-S 1.6, learned from r²SCAN without spin), with D3(BJ) added. From 8 choices of reacting atoms it relaxed 197 poses with the bonds half made, tried to climb from 32 of them to saddles, and drove the bonds from 20 other starts, and found 47 paths, repeats included. The choices were of these sorts: at the grafted Si, with the molecule's hydrogen going straight to the H; at the grafted Si, with the molecule's proton passed on by an OH bonded to one Si. A second learned potential made 171 further searches for saddles and relaxed 200 poses of the adsorbed gas. The path that is given began as the second potential's proposal. 10 of the lowest paths were then tried in DFT. The record gives one that runs downhill from the gas if there is one, and otherwise the lowest, preferring those without side reactions. Each saddle has a negative curvature in DFT, and was followed down on both sides. A lower path, or another reaction altogether, may exist. Any barrier between the gas and the path's start wasn't searched for in DFT.", "clusters": "A value “on a cluster” is the slab's in HSE06-D3(BJ), plus the named method's less HSE06-D3(BJ)'s on CH13NO2Si2, which is cut from each structure around the reacting atoms, with H on its 4 cut bonds. A gas is its own cluster. Those runs are PySCF's, all-electron and scalar-relativistic (X2C), with density fitting and no counterpoise correction. The functionals are in x2c-TZVPPall with added diffuse functions, and the VV10 and rVV10 terms are evaluated on densities that were converged without them. CCSD(T) is on restricted Hartree–Fock orbitals in x2c-TZVPPall, with a frozen core, and without the empty natural orbitals that MP2 and HSE06 hardly fill. MP2 adds those orbitals and the step to x2c-QZVPPall with diffuse functions, without extrapolating. Whatever the cluster leaves out, such as most of a molecule's binding by dispersion, stays the hybrid's. As a test of the cut, the change from r²SCAN+rVV10 to HSE06-D3(BJ) in the barrier differs by 0.08 eV between cluster and slab, or 6% of that value. In six other cases, ωB97M-V's values on a cluster lay a mean 0.07 eV (6%) from its values on the whole slab in our DFT code, mostly binding more, and 0.19 eV (25%) for one adsorption.", "zero_point_terms": "They are harmonic, from the vibrations of 15 atoms at and around the reacting bonds, with all the others held. Each is for r²SCAN+rVV10's own states, and needn't suit a method whose value is between others. DFT's are from central differences of 0.03 Å, which soften the turning of an X–H, so that a free H₂'s or HF's reads up to about 200i cm⁻¹. "}, "known_errors": ["This sort of step missed our check against measurements. Against 4 measured apparent activation energies, of silanes with silica's OH and of water with Al–CH₃, with zero-point terms added, r²SCAN+rVV10 was off by 0.27 eV on average (31% of their mean size), and too low in 2. On the same structures the error was 0.26 eV (30%) in HSE06-D3(BJ), 0.28 eV (33%) in rev-vdW-DF2, 0.48 eV (56%) in RPBE. Of 5 differences over 0.3 eV between those cases, r²SCAN+rVV10 had the right sign in 3, and was off by 0.45 eV (55%) on average. One reference was measured in supercritical CO₂, and one is our slope through two measured rates. No barrier of a metal precursor, or on a nitride, was checked. As a rough test of energies, one molecule's ligand exchanges in r²SCAN+rVV10 released this share of a whole cycle's measured heat, which includes the film's condensation: 72% for Al₂O₃. These checks, and any counts of repeated searches, are from calculations in our DFT code, another code. On our DFT code's structures for 81 cases, VASP's barriers and energies differed from that code's by a mean 0.016 eV in r²SCAN+rVV10 (1.4% of their mean size), by 0.009 eV or less in HSE06-D3(BJ) and RPBE (under 1%), and by 0.031 eV in rev-vdW-DF2 (3%). In the 38 quickest of 64 cases that were repeated whole, r²SCAN+rVV10's values differed by a median 0.013 eV (1%). But three of those searches ended with another path or site, and had values up to fourfold, or 1.5 eV, apart.", "In 97 random steps of this kind, searched with one potential, a second search with twice the tries found a path more than 0.1 eV lower, or one with no barrier, in 16, where barriers averaged 0.9 eV. Three slower ones hadn't ended, and neither search can find a mechanism that wasn't among its routes.", "In our DFT code, a finer k-mesh moved barriers and reaction energies by under 0.01 eV on average (under 1%), and by 0.17 eV at most.", "Energies are electronic ones, extrapolated to no smearing, with no zero-point, thermal or entropy terms and no spin–orbit coupling. They hold for this slab and coverage, and the slab's size wasn't varied for this case."], "doubts": ["Some of these results are doubtful; see the notes after them."], "reacting_bonds": {"site_and_mechanism": "at the grafted Si, with the molecule's proton passed on by an OH bonded to one Si", "bonds_to_form": ["Si112–N117", "H121–O105", "H102–H114"], "bonds_to_break": ["N117–H121", "O105–H102", "Si112–H114"]}, "outcome": "One saddle was found on the path.", "values": [{"quantity": "barrier", "definition": "The energy of the saddle less that of the adsorbed complex. The path itself starts 0.91 eV above the latter, and no barrier between those two was calculated.", "eV": {"r²SCAN+rVV10": 1.25, "CCSD(T) on a cluster": 1.55, "HSE06-D3(BJ)": 1.3, "rev-vdW-DF2": 1.26, "RPBE": 1.3, "ωB97M-V on a cluster": 1.5}, "agreement": "The slab's 3 methods with dispersion span 0.05 eV, or 4% of r²SCAN+rVV10's value.", "zero_point_term_to_add_eV": {"r²SCAN+rVV10": -0.06}}, {"quantity": "saddle's energy from the gas", "definition": "The energy of the saddle less that of the reactants apart. It's negative where the saddle lies below the gas's level.", "eV": {"r²SCAN+rVV10": 0.35, "CCSD(T) on a cluster": 0.67, "HSE06-D3(BJ)": 0.43, "rev-vdW-DF2": 0.37, "RPBE": 0.95, "ωB97M-V on a cluster": 0.63}, "agreement": "The slab's 3 methods with dispersion agree on the sign, and span 0.08 eV, or 23% of r²SCAN+rVV10's value. RPBE, without dispersion, has the same sign as r²SCAN+rVV10.", "zero_point_term_to_add_eV": {"r²SCAN+rVV10": 0.02}}, {"quantity": "reverse barrier", "definition": "The energy of the saddle less that of the path's end.", "eV": {"r²SCAN+rVV10": 1.25, "CCSD(T) on a cluster": 1.54, "HSE06-D3(BJ)": 1.29, "rev-vdW-DF2": 1.26, "RPBE": 1.5, "ωB97M-V on a cluster": 1.48}, "agreement": "The slab's 3 methods with dispersion span 0.04 eV, or 3% of r²SCAN+rVV10's value.", "zero_point_term_to_add_eV": {"r²SCAN+rVV10": 0.15}}, {"quantity": "adsorption energy", "definition": "The energy of the adsorbed complex less that of the reactants apart. It's negative where the gas binds, before it reacts. Only places near the reacting sites were searched.", "eV": {"r²SCAN+rVV10": -0.91, "CCSD(T) on a cluster": -0.88, "HSE06-D3(BJ)": -0.87, "rev-vdW-DF2": -0.89, "RPBE": -0.35, "ωB97M-V on a cluster": -0.87}, "agreement": "The slab's 3 methods with dispersion agree on the sign, and span 0.04 eV, or 4% of r²SCAN+rVV10's value. RPBE, without dispersion, has the same sign as r²SCAN+rVV10.", "zero_point_term_to_add_eV": {"r²SCAN+rVV10": 0.08}}, {"quantity": "reaction energy", "definition": "The energy of the products apart less that of the reactants apart. It's negative where the step releases energy. The surface after was relaxed from this path's end, and may not be in its lowest form.", "eV": {"r²SCAN+rVV10": -0.85, "CCSD(T) on a cluster": -0.81, "HSE06-D3(BJ)": -0.79, "rev-vdW-DF2": -0.83, "RPBE": -0.55, "ωB97M-V on a cluster": -0.8}, "agreement": "The slab's 3 methods with dispersion agree on the sign, and span 0.06 eV, or 7% of r²SCAN+rVV10's value. RPBE, without dispersion, has the same sign as r²SCAN+rVV10.", "zero_point_term_to_add_eV": {"r²SCAN+rVV10": -0.18}}, {"quantity": "reaction energy to the lowest product found", "definition": "The same equation's energy, to the lowest product of a separate search over sites and conformers, which a learned potential proposed and DFT relaxed. No path to that product was calculated. This case's series take this value. Its route or site, before it relaxed: at the grafted Si, with the molecule's proton passed on by an OH bonded to one Si. In it O105 is bonded to H121 and Si81; Si112 is bonded to H115, H114, O98 and N117; N117 is bonded to H122, C116 and Si112; H121 is bonded to O105.", "eV": {"r²SCAN+rVV10": -0.98, "HSE06-D3(BJ)": -0.88, "rev-vdW-DF2": -0.97, "RPBE": -0.57}, "agreement": "The slab's 3 methods with dispersion agree on the sign, and span 0.10 eV, or 10% of r²SCAN+rVV10's value. RPBE, without dispersion, has the same sign as r²SCAN+rVV10."}, {"quantity": "reaction energy before anything leaves", "definition": "The energy of the path's end less that of the reactants apart.", "eV": {"r²SCAN+rVV10": -0.9, "CCSD(T) on a cluster": -0.87, "HSE06-D3(BJ)": -0.86, "rev-vdW-DF2": -0.89, "RPBE": -0.56, "ωB97M-V on a cluster": -0.85}, "agreement": "The slab's 3 methods with dispersion agree on the sign, and span 0.04 eV, or 4% of r²SCAN+rVV10's value. RPBE, without dispersion, has the same sign as r²SCAN+rVV10.", "zero_point_term_to_add_eV": {"r²SCAN+rVV10": -0.13}}, {"quantity": "desorption energy of what leaves", "definition": "The energy of the products apart less that of the path's end. It includes the surface's relaxation afterwards, and no barrier to it was searched for.", "eV": {"r²SCAN+rVV10": 0.05, "CCSD(T) on a cluster": 0.06, "HSE06-D3(BJ)": 0.07, "rev-vdW-DF2": 0.06, "RPBE": 0.01, "ωB97M-V on a cluster": 0.06}, "agreement": "The slab's 3 methods with dispersion agree on the sign, and span 0.02 eV.", "zero_point_term_to_add_eV": {"r²SCAN+rVV10": -0.04}}], "rate_constants": {"about": "log₁₀ of rates in s⁻¹ over one saddle at one site, by harmonic transition-state theory. Each takes its method's energies, and r²SCAN+rVV10's quantum vibrations of the atoms that the zero-point terms cover, with those under 50 cm⁻¹ raised to that. The spread is that of the methods with dispersion. It isn't the whole error, since tunnelling, other paths, anharmonic motion and the other atoms' entropy are left out. None is given where a barrier is too low for the theory, or from a molecule that the method binds by under 3kT. They haven't been checked against measurements, and aren't rates of growth or etching.", "tables": [{"of": "From the gas over the saddle. It's for a free site and an ideal gas at 1 Torr, and holds while adsorbed molecules mostly desorb again. None is given where they would mostly fill the site.", "rates": [{"celsius": 100, "log10_per_second": {"r²SCAN+rVV10": null, "CCSD(T) on a cluster": -9.6, "HSE06-D3(BJ)": -6.3, "rev-vdW-DF2": -5.5, "RPBE": -13.3, "ωB97M-V on a cluster": -9.0}}, {"celsius": 200, "log10_per_second": {"r²SCAN+rVV10": -4.3, "CCSD(T) on a cluster": -7.7, "HSE06-D3(BJ)": -5.1, "rev-vdW-DF2": -4.5, "RPBE": -10.6, "ωB97M-V on a cluster": -7.2}, "spread_in_decades": 3.4}, {"celsius": 300, "log10_per_second": {"r²SCAN+rVV10": -3.6, "CCSD(T) on a cluster": -6.5, "HSE06-D3(BJ)": -4.4, "rev-vdW-DF2": -3.8, "RPBE": -8.9, "ωB97M-V on a cluster": -6.1}, "spread_in_decades": 2.9}, {"celsius": 400, "log10_per_second": {"r²SCAN+rVV10": -3.2, "CCSD(T) on a cluster": -5.6, "HSE06-D3(BJ)": -3.8, "rev-vdW-DF2": -3.4, "RPBE": -7.7, "ωB97M-V on a cluster": -5.3}, "spread_in_decades": 2.4}]}, {"of": "From the adsorbed complex over the saddle. The molecule can desorb instead, so this doesn't rank gases by how readily they react.", "rates": [{"celsius": 100, "log10_per_second": {"r²SCAN+rVV10": -5.4, "CCSD(T) on a cluster": -9.4, "HSE06-D3(BJ)": -6.1, "rev-vdW-DF2": -5.5, "RPBE": -6.0, "ωB97M-V on a cluster": -8.7}, "spread_in_decades": 4.0}, {"celsius": 200, "log10_per_second": {"r²SCAN+rVV10": -2.2, "CCSD(T) on a cluster": -5.3, "HSE06-D3(BJ)": -2.7, "rev-vdW-DF2": -2.2, "RPBE": -2.6, "ωB97M-V on a cluster": -4.7}, "spread_in_decades": 3.1}, {"celsius": 300, "log10_per_second": {"r²SCAN+rVV10": -0.1, "CCSD(T) on a cluster": -2.7, "HSE06-D3(BJ)": -0.5, "rev-vdW-DF2": -0.1, "RPBE": -0.5, "ωB97M-V on a cluster": -2.2}, "spread_in_decades": 2.6}, {"celsius": 400, "log10_per_second": {"r²SCAN+rVV10": 1.4, "CCSD(T) on a cluster": -0.8, "HSE06-D3(BJ)": 1.1, "rev-vdW-DF2": 1.4, "RPBE": 1.1, "ωB97M-V on a cluster": -0.4}, "spread_in_decades": 2.2}]}]}, "notes": ["HSE06-D3(BJ)'s exact exchange is on VASP's coarser grid (PRECFOCK = Fast). "], "states": {"about": "All of these are r²SCAN+rVV10's, unless a key names another method. An atom's number is its place in the cell, and a bonded neighbour is any atom within about 1.3 times the sum of the covalent radii, which at a saddle can be a mere contact. Energies count from the surface before the step, with any arriving gas far away. An imaginary wavenumber is from DFT's curvature along a direction that the optimiser's model gave, so its size is roughly a lower limit. Stiff vibrations are the harmonic ones above 1300 cm⁻¹, of the atoms around the reacting bonds alone. A slab's gap and edges are those of the whole thin slab at its k-points, surface states and underside included, so they aren't the material's own. Where a molecule has no bound empty level, its LUMO is a state of its box. The dipole is the whole cell's, and is positive where its positive end is on top. Bader's charges are from VASP's smooth valence density, in basins that critic2 found, and in tests lay up to 0.23 e from those of our DFT code (about 6% of Si's, and 10% of H's). ", "in_order": [{"state": "the surface before the step", "is": "a minimum", "lengths_Å": {"H102–H114": 2.72, "O105–H102": 0.97, "Si112–H114": 1.48}, "stiff_vibrations_per_cm": [2196, 2234, 2247, 3758], "bonded_neighbours_Å": {"H102": "O105 0.97", "O105": "H102 0.97, Si81 1.62", "Si112": "H114 1.48, H115 1.48, H113 1.49, O98 1.63", "H114": "Si112 1.48"}, "bader_charges_e": {"H102": 0.7, "O105": -1.5, "Si112": 2.78, "H114": -0.64}, "gap_eV": {"r²SCAN+rVV10": 6.6, "HSE06-D3(BJ)": 7.51}, "band_edges_from_the_vacuum_eV": {"r²SCAN+rVV10": {"highest_filled": -8.12, "lowest_empty": -1.52}, "HSE06-D3(BJ)": {"highest_filled": -8.86, "lowest_empty": -1.35}}, "dipole_e_Å": 0.0}, {"state": "the arriving gas", "is": "a molecule of CH₅N", "lengths_Å": {"N117–H121": 1.01}, "bonded_neighbours_Å": {"N117": "H122 1.01, H121 1.01, C116 1.46", "H121": "N117 1.01"}, "bader_charges_e": {"N117": -1.16, "H121": 0.39}, "homo_lumo_gap_eV": {"r²SCAN+rVV10": 5.5, "HSE06-D3(BJ)": 6.0}}, {"state": "the adsorbed complex", "is": "a minimum off the path, the lowest that was found with the gas whole, which may lie at another site", "energy_eV": -0.91, "lengths_Å": {"N117–H121": 1.02, "N117–H109": 1.59, "N117–O106": 2.63}, "bonded_neighbours_Å": {"O106": "H109 1.04, Si82 1.60", "H109": "O106 1.04", "N117": "H121 1.02, H122 1.02, C116 1.47", "H121": "N117 1.02"}, "bader_charges_e": {"O106": -1.51, "H109": 0.65, "N117": -1.22, "H121": 0.43, "sum over the atoms from the gas": 0.09}, "gap_eV": {"r²SCAN+rVV10": 5.58, "HSE06-D3(BJ)": 6.51}, "dipole_e_Å": 0.28}, {"state": "the path's start", "is": "a minimum", "energy_eV": 0.0, "lengths_Å": {"Si112–N117": 1.98, "H121–O105": 2.1, "H102–H114": 1.44, "N117–H121": 1.02, "O105–H102": 0.99, "Si112–H114": 1.56}}, {"state": "the saddle", "is": "a saddle", "energy_eV": 0.35, "lengths_Å": {"Si112–N117": 1.86, "H121–O105": 1.7, "H102–H114": 0.94, "N117–H121": 1.05, "O105–H102": 1.29, "Si112–H114": 1.88}, "angles_deg": {"H121–N117–Si112": 110, "H114–Si112–N117": 84, "N117–H121–O105": 159, "H102–O105–H121": 71, "O105–H102–H114": 171, "Si112–H114–H102": 119}, "imaginary_wavenumber_per_cm": 680, "bonded_neighbours_Å": {"H102": "H114 0.94", "O105": "Si81 1.59", "Si112": "H115 1.48, H113 1.51, H114 1.88, O98 1.62, N117 1.86", "H114": "H102 0.94, Si112 1.88", "N117": "H122 1.03, H121 1.05, C116 1.48, Si112 1.86", "H121": "N117 1.05"}, "bader_charges_e": {"H102": 0.4, "O105": -1.47, "Si112": 2.86, "H114": -0.47, "N117": -1.5, "H121": 0.55}, "gap_eV": {"r²SCAN+rVV10": 5.16, "HSE06-D3(BJ)": 5.82}, "dipole_e_Å": 0.52}, {"state": "the path's end", "is": "a minimum", "energy_eV": -0.9, "lengths_Å": {"Si112–N117": 1.73, "H121–O105": 1.01, "H102–H114": 0.75, "N117–H121": 1.72, "O105–H102": 2.63, "Si112–H114": 5.03}, "bonded_neighbours_Å": {"H102": "H114 0.75", "O105": "H121 1.01, Si81 1.61", "Si112": "H115 1.48, H113 1.49, O98 1.62, N117 1.73", "H114": "H102 0.75", "N117": "H122 1.02, C116 1.47, Si112 1.73", "H121": "O105 1.01"}, "bader_charges_e": {"H102": 0.04, "O105": -1.51, "Si112": 2.9, "H114": -0.04, "N117": -1.6, "H121": 0.66}, "gap_eV": {"r²SCAN+rVV10": 5.47, "HSE06-D3(BJ)": 6.24}, "dipole_e_Å": 0.37}, {"state": "the surface after the step", "is": "a minimum", "lengths_Å": {"Si112–N117": 1.73, "H121–O105": 1.01, "N117–H121": 1.73}, "bonded_neighbours_Å": {"O105": "H121 1.01, Si81 1.61", "Si112": "H115 1.48, H113 1.49, O98 1.62, N117 1.73", "N117": "H122 1.02, C116 1.47, Si112 1.73", "H121": "O105 1.01"}, "bader_charges_e": {"O105": -1.5, "Si112": 2.9, "N117": -1.59, "H121": 0.66}, "gap_eV": {"r²SCAN+rVV10": 5.45, "HSE06-D3(BJ)": 6.22}, "band_edges_from_the_vacuum_eV": {"r²SCAN+rVV10": {"highest_filled": -6.62, "lowest_empty": -1.17}, "HSE06-D3(BJ)": {"highest_filled": -7.33, "lowest_empty": -1.12}}, "dipole_e_Å": 0.38}, {"state": "the leaving gas", "is": "a molecule of H₂", "lengths_Å": {"H102–H114": 0.74}, "stiff_vibrations_per_cm": [4382], "bonded_neighbours_Å": {"H102": "H114 0.74", "H114": "H102 0.74"}, "bader_charges_e": {"H102": 0.0, "H114": 0.0}, "homo_lumo_gap_eV": {"r²SCAN+rVV10": 10.86, "HSE06-D3(BJ)": 11.46}}]}, "structures": {"about": "Positions in Å of the reacting groups and the atoms that hold them, with the vacuum along +z. The slab is periodic in its plane, so two bonded atoms may be printed a cell apart. The minima and saddles are r²SCAN+rVV10's.", "the path's start": "Si81 5.16 12.28 12.80; O98 1.05 11.19 13.82; H102 4.23 11.17 14.50; O105 5.05 11.67 14.31; Si112 1.67 11.54 15.33; H113 0.61 12.64 15.53; H114 2.95 10.72 15.00; H115 1.32 10.72 16.53; C116 2.77 13.26 17.36; N117 2.91 12.96 15.91; H118 3.35 14.13 17.64; H119 1.71 13.44 17.57; H120 3.10 12.39 17.93; H121 3.88 12.74 15.68; H122 2.65 13.80 15.37", "the saddle": "Si81 5.11 12.24 12.84; O98 1.15 11.21 13.82; H102 3.86 10.86 14.56; O105 4.89 11.59 14.28; Si112 1.60 11.47 15.36; H113 0.46 12.35 15.79; H114 3.09 10.43 14.88; H115 1.62 10.47 16.44; C116 3.08 13.19 16.97; N117 2.85 12.83 15.55; H118 3.68 14.11 17.02; H119 2.12 13.36 17.47; H120 3.61 12.38 17.47; H121 3.76 12.55 15.10; H122 2.45 13.64 15.05", "the path's end": "Si81 5.09 12.23 12.78; O98 1.26 11.23 13.81; H102 5.91 10.08 16.17; O105 4.87 11.45 14.18; Si112 1.44 11.43 15.41; H113 0.17 12.02 15.92; H114 5.91 9.49 16.63; H115 1.72 10.16 16.10; C116 3.37 12.55 17.04; N117 2.81 12.45 15.68; H118 4.38 12.96 17.00; H119 2.76 13.18 17.70; H120 3.43 11.55 17.47; H121 4.11 11.80 14.75; H122 2.69 13.37 15.26"}, "notes_on_the_results": {"doubts": ["The path's start lies 0.91 eV above the adsorbed complex. No path up to it was converged, so a higher saddle may lie there. Or a much easier way may start from that complex."]}, "run_times": ["search for the lowest product with the learned potential PET-MAD and D3(BJ), 2 runs (122 to 137 atoms): 657 to 790 s each on 16 vCPUs (AMD EPYC).", "first guesses at the step's saddles with the learned potential PET-MAD and D3(BJ), 2 runs (122 to 137 atoms): 318 to 559 s each on 16 vCPUs (AMD EPYC, Intel Xeon).", "relaxations with a learned potential, and not DFT, 3 runs (115 to 122 atoms): 38 to 47 s each on one shared H100.", "checks of the proposed structures with the learned potential PET-MAD and D3(BJ), 3 runs (122 to 137 atoms): 29 to 258 s each on 8 vCPUs (AMD EPYC, Intel Xeon).", "search for the step's paths with the learned potential PET-MAD and D3(BJ) (122 atoms): 4,370 s on 16 vCPUs (AMD EPYC).", "searches for saddles and their ends with a learned potential, and not DFT, 3 runs (122 atoms): 47 to 189 s each on one shared H100.", "single points of a molecule or a capped cluster in HSE06-D3(BJ), ωB97M-V, r²SCAN+rVV10, in a triple-zeta basis, in PySCF, 7 runs (2 to 19 atoms): 7 to 149 s each on 8 vCPUs (AMD EPYC).", "CCSD(T) of a molecule or a capped cluster in a triple-zeta basis, with MP2 in a quadruple-zeta one, in PySCF, 7 runs (2 to 19 atoms): 4 to 460 s each on 8 vCPUs (AMD EPYC)."]}